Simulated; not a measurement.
{"formula": "TiAu2Zn2", "space_group": "Cmcm", "property": "relaxed structure and formation energy", "method": {"name": "r²SCAN", "program": "our DFT code", "known_error": "On alloys and other crystals with few anions or none in our tests, it missed measured formation enthalpies by 0.05 eV per atom and volumes by 1.5% on average. Its competing phases and elements may have used any of our builds. Put on one zero, their energies agreed within 0.13 meV per atom in nine of ten, but about one magnetic run in fifty ended in another state."}, "notes": ["A learned potential took the relaxation's first steps, and DFT finished it. No distortion of lower symmetry was looked for, except any that an order of spins or orbitals brings, so the crystal may be unstable against one.", "The values with spin–orbit coupling rest on a further run, with no atom moved. All the others leave it out. In our tests on six compounds, our DFT code and VASP differed by 0.01 eV per atom on average in the coupling's effect on the formation energy.", "The hull is built from a list of measured and predicted phases of these elements, in the same method. Most of those were relaxed by a learned potential and then loosely by DFT, which in a few left the potential's cell as it was.", "In our tests the cohesive energies of 22 transition metals missed by 0.4 eV per atom on average, and a compound carries its elements' errors in proportion.", "The states at the Fermi level are averaged over about 0.1 eV.", "A label such as Au1 counts that element's sites, in the structure's order.", "The formation energy is relative to ω-Ti (lower in r²SCAN than its usual form), fcc Au and hcp Zn.", "Our list of phases has no other structure of this formula, so none was compared."], "structure": {"cell": {"a": 4.218, "b": 17.431, "c": 4.311}, "sites": [["Ti", "4c", 0, 0.1483, 0.25], ["Au", "4c", 0, 0.7443, 0.25], ["Au", "4c", 0, 0.9465, 0.25], ["Zn", "4c", 0, 0.3518, 0.25], ["Zn", "4c", 0, 0.5468, 0.25]], "relaxed_in": "r²SCAN", "before_relaxation": {"source": "a calculated one from the Alexandria database", "space_group": "Cmcm", "cell": {"a": 4.269, "b": 17.496, "c": 4.379}, "sites": [["Ti", "4c", 0, 0.1485, 0.25], ["Au", "4c", 0, 0.7458, 0.25], ["Au", "4c", 0, 0.9467, 0.25], ["Zn", "4c", 0, 0.3512, 0.25], ["Zn", "4c", 0, 0.5477, 0.25]]}}, "values": {"formation_energy_eV_per_atom": -0.299, "energy_above_hull_meV_per_atom": 40, "cohesive_energy_eV_per_atom": 3.19, "band_gap_eV": 0.0, "states_at_fermi_level_per_eV_per_atom": 0.43, "unenhanced_sommerfeld_coefficient_mJ_per_K2_per_mol_of_atoms": 1.02, "density_g_per_cm3": 12.0, "volume_Å3_per_atom": 15.85, "magnetic_order": "none", "formation_energy_with_spin_orbit_eV_per_atom": -0.32, "band_gap_with_spin_orbit_eV": 0.0, "states_at_fermi_level_with_spin_orbit_per_eV_per_atom": 0.44, "dimensions_of_bonding": 3, "is_polar": false, "nearest_neighbours_Å": {"Au–Zn": 2.68, "Ti–Au": 2.69, "Zn–Zn": 2.7}, "neighbours": {"Ti": "6 Au (2 at 2.69, 2 at 2.72 and 2 at 2.85 Å) and 6 Zn (2 at 2.75 and 4 at 3.02 Å) [cuboctahedron]", "Au1": "4 Ti (2 at 2.69 and 2 at 2.85 Å), 4 Zn (2 at 2.73 and 2 at 2.82 Å) and 4 Au at 3.02 Å", "Au2": "8 Zn (2 at 2.68, 2 at 2.74 and 4 at 3.02 Å), 2 Ti at 2.72 Å and 2 Au at 2.85 Å [cuboctahedron]", "Zn1": "6 Au (2 at 2.68, 2 at 2.73 and 2 at 2.82 Å), 2 Zn at 2.79 Å and 4 Ti at 3.02 Å", "Zn2": "4 Zn (2 at 2.70 and 2 at 2.79 Å), 6 Au (2 at 2.74 and 4 at 3.02 Å) and 2 Ti at 2.75 Å"}, "lowest_mixture_of_other_formulas": [{"formula": "AuZn3", "space_group": "Pm-3n", "share_of_atoms": 0.4, "formation_energy_eV_per_atom": -0.18, "structure_is_from": "the Materials Project"}, {"formula": "TiAuZn", "space_group": "P6_3/mmc", "share_of_atoms": 0.3, "formation_energy_eV_per_atom": -0.401, "structure_is_by_analogy": true}, {"formula": "TiAu2", "space_group": "Cmcm", "share_of_atoms": 0.3, "formation_energy_eV_per_atom": -0.489, "structure_is_from": "our own calculations"}], "energy_above_that_mixture_meV_per_atom": 40}, "notes_on_the_results": {"notes": ["No lower state came from starting with parallel or opposed spins."]}, "run_times": {"relaxation_and_ground_state": ["The learned potential PET-MAD, first guess at the structure, which DFT may not use (10 atoms): 22 s on 4 vCPUs (AMD EPYC).", "Our DFT code, r²SCAN single point, 9 runs (10 atoms): from 10 s (216 k-points, light settings) to 57 s (216 k-points, spin-polarised, light settings) on 4 vCPUs (AMD EPYC), summing to 3.1 min.", "Our DFT code, r²SCAN single point, 4 runs (20 atoms, spin-polarised, light settings): from 17 s (100 k-points) to 39 s (144 k-points) on 16 vCPUs (AMD EPYC), summing to 97 s.", "Our DFT code, r²SCAN relaxation, 2 runs (10 atoms, 6 steps): 10 s (280 k-points) and 18 s (540 k-points) on 16 vCPUs (AMD EPYC).", "Our DFT code, r²SCAN single point with band energies (10 atoms, 320 k-points, bands at 236 k-points): 12 s on 16 vCPUs (AMD EPYC).", "Our DFT code, r²SCAN single point with density of states (10 atoms, 189 k-points, 1,512-point k-mesh for the density of states): 11 s on 16 vCPUs (AMD EPYC).", "Our DFT code, r²SCAN+SOC single point with density of states (10 atoms, 189 k-points, 1,512-point k-mesh for the density of states): 39 s on 16 vCPUs (AMD EPYC).", "Together these used 64 vCPU-minutes."]}}